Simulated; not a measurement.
{"formula": "La3SnO", "space_group": "C2/m", "property": "electric field gradients and quadrupole couplings", "method": {"name": "r²SCAN+rVV10", "program": "dft", "known_error": "In our tests on 74 crystals, 83 quadrupole couplings of various elements lay typically 10% from the measured ones, and within 25% four times in five, though small ones can be far off."}, "notes": ["The gradients are for atoms at rest. Vzz is the tensor's principal value of largest size. A coupling is the size of eQVzz/h, for the isotope's tabulated quadrupole moment Q (Stone, IAEA, INDC(NDS)-0833, 2021). A site's number counts its element's sites in the structure's order.", "Spin–orbit coupling is left out, which can move the gradients at and beside Sn. In our tests it moved some heavy elements' by next to nothing, and Bi's in Bi₂Se₃ by over half."], "caution": "Some of these results are doubtful; see the notes after them.", "values": {"sites": {"La1": {"Vzz_1e21_V_per_m2": -23.2, "asymmetry": 0.15, "Vzz_axis": "towards a neighbouring O", "isotope": "139La", "quadrupole_coupling_size_MHz": 116, "highest_NQR_line_MHz": 24.7}, "La2": {"Vzz_1e21_V_per_m2": 11.3, "asymmetry": 0.81, "Vzz_axis": "at 89° to its shortest bond (to Sn)", "isotope": "139La", "quadrupole_coupling_size_MHz": 56.1, "highest_NQR_line_MHz": 11.2}, "La3": {"Vzz_1e21_V_per_m2": 21.7, "asymmetry": 0.83, "Vzz_axis": "along b", "isotope": "139La", "quadrupole_coupling_size_MHz": 108, "highest_NQR_line_MHz": 21.5}, "La4": {"Vzz_1e21_V_per_m2": 12.1, "asymmetry": 0.55, "Vzz_axis": "at 87° to its shortest bond (to O)", "isotope": "139La", "quadrupole_coupling_size_MHz": 60.5, "highest_NQR_line_MHz": 12.6}, "Sn": {"Vzz_1e21_V_per_m2": -8.03, "asymmetry": 0.18}, "O": {"Vzz_1e21_V_per_m2": -1.62, "asymmetry": 0.99, "isotope": "17O", "quadrupole_coupling_size_MHz": 1.0, "highest_NQR_line_MHz": 0.265}}}, "structure": {"cell": {"a": 12.782, "b": 5.12, "c": 9.049, "beta": 110.89}, "sites": [["La", "2a", 0, 0, 0], ["La", "2c", 0, 0, 0.5], ["La", "4i", 0.2833, 0, 0.3856], ["La", "4i", 0.2798, 0, 0.893], ["Sn", "4i", 0.4923, 0, 0.7453], ["O", "4i", 0.2, 0, 0.0962]], "relaxed_in": "r²SCAN+rVV10", "starting_structure": "a calculated one from the Alexandria database"}, "ground_state": {"method": "r²SCAN+rVV10", "program": "dft", "energy_above_hull_meV_per_atom": 67, "magnetic_order": "none"}, "notes_on_the_results": {"notes": ["At Sn and O, a coarser mesh of k-points may change the gradient by up to a quarter, or by 0.04 × 10²¹ V/m² where it is small.", "Where the asymmetry is near 1, Vzz's sign and axis say little.", "The remaining notes are on the crystal's structure and ground state.", "The crystal lies 67 meV per atom above another structure of this formula, one from Alexandria in space group Pm-3m."]}, "run_times": {"this_property": ["r²SCAN+rVV10 single point with electric field gradients, 2 runs (10 atoms): 21 s (756 k-points) and 41 s (1,470 k-points) on 16 vCPUs (AMD EPYC)."]}}